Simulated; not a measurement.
{"formula": "Sc2GeTe4", "space_group": "C2/m", "property": "point defect", "of": {"defect": "Ge vacancy"}, "method": {"name": "r²SCAN+rVV10 supercell at one k-point, searched from several starting structures in PBEsol, corrected for its size, and set against HSE06's band edges", "program": "VASP 6.6.1, with our DFT code for the band edges and the permittivity, and pydefect 0.10.1 for the correction"}, "notes": ["Charges from +2 to −2 were calculated, in a supercell of 56 atoms whose images lie 11.0 Å apart. There, at one mean-value k-point, away from Γ, VASP relaxed 20 defect structures with PBEsol, and then, with r²SCAN+rVV10, the best at each charge that the defect held. A relaxation stops, often at its first step in the second functional, once it is predicted to gain under 4 meV more in the first or 8 meV in the second, and that gain is counted. One that runs out of steps may have up to 50 meV left. The size correction (after Kumagai and Oba) uses a static permittivity of 24 to 72 by axis.", "At a charge of 0 or above, the vacancy's holes can bond the anions around it in many ways. So further starting structures brought those anions together, or moved one towards the empty site. The most promising new structures, if any, were also relaxed in r²SCAN+rVV10, and count where it finds them clearly lower. A still lower one isn't ruled out.", "The remaining notes are on the crystal's structure and ground state.", "With spin–orbit coupling a gap in r²SCAN+rVV10 is usually too narrow, so it needn't be nearer the real one than the gap without."], "caution": "Some of these results are doubtful; see the notes after them.", "values": {"host_band_gap_eV": 0.8, "stable_charges": [0, -1, -2], "transition_levels": [{"charges": "0/-1", "above_valence_band_eV": 0.0, "below_conduction_band_eV": 0.8, "kind": "shallow acceptor"}, {"charges": "-1/-2", "above_valence_band_eV": 0.02, "below_conduction_band_eV": 0.78, "kind": "shallow acceptor"}], "formation_energy_with_fermi_level_at_valence_band_top_eV": {"0": 0.38, "-1": 0.39, "-2": 0.4}, "formation_energy_with_fermi_level_in_mid_gap_eV": -0.4, "growth_for_these_energies": {"favours_the_defect": "most", "chemical_potentials_from_elements_at_0_K_eV": {"Ge": -0.14}, "in_equilibrium_with": ["the phases into which the crystal would decompose, in its place", "elemental Te", "solid GeTe from Alexandria"]}, "opposite_growth": {"chemical_potentials_from_elements_at_0_K_eV": {"Ge": 0.0}, "in_equilibrium_with": ["the phases into which the crystal would decompose, in its place", "elemental Ge"], "adds_to_formation_energy_eV": 0.14}}, "structure": {"cell": {"a": 15.418, "b": 4.139, "c": 7.21, "beta": 116.27}, "sites": [["Sc", "4i", 0.2596, 0, 0.2782], ["Ge", "2a", 0, 0, 0], ["Te", "4i", 0.1211, 0, 0.4554], ["Te", "4i", 0.3653, 0, 0.0242]], "relaxed_in": "r²SCAN+rVV10", "starting_structure": "a calculated one from the Alexandria database"}, "ground_state": {"method": "r²SCAN+rVV10", "program": "our DFT code", "energy_above_hull_meV_per_atom": 52, "magnetic_order": "none"}, "notes_on_the_results": {"notes": ["Aligned by the mean electrostatic potential, HSE06's valence-band top lies 0.12 eV below r²SCAN+rVV10's, and its conduction-band bottom 0.21 eV above r²SCAN+rVV10's, whose gap is 0.47 eV with the supercell's settings. These values leave out spin–orbit coupling, which narrows the ground state's gap by 0.12 eV. Unless it is said below, a deep level stays put while those edges move, so its depth changes by that edge's shift.", "The level (0/−1) is shallow: no deeper state of its hole was found by a search that began in PBEsol, and a hydrogen-like model with a calculated band mass of 0.59 free-electron masses binds it by under 0.01 eV. The level (−1/−2) is shallow: no deeper state of its hole was found by a search that began in PBEsol, and a hydrogen-like model with a calculated band mass of 0.59 free-electron masses binds it by roughly 0.016 eV.", "At a charge of −2, its 6 nearest Te (at first 2.99 Å away) move by under 0.05 Å on average, and its 2 nearest Sc (at first 3.60 Å away) move about 0.15 Å inwards.", "These energies put the crystal 52 meV per atom above its competing phases of other formulas, so it is taken as level with them, which narrows the chemical potentials' range or fixes them.", "With the Fermi level at the valence-band top, the formation energy is 2.01 eV at a charge of +2 and 2.29 eV at +1. By these runs those charges are never stable, and in a larger cell the defect may not keep them.", "With the Fermi level less than 0.60 eV below the conduction-band bottom its energy is below zero, so it would form until it had pushed the Fermi level back. No growth is in equilibrium with so unstable a crystal. Its own atoms' chemical potentials are on average 0.05 eV higher than those that are used, and one element's may be many times that, which would shift the formation energies, but not the levels.", "The remaining notes are on the crystal's structure and ground state.", "In r²SCAN+rVV10, a gap as narrow as this crystal's is often half the real one, or less."], "on_the_method": {"known_error": "This sort of defect wasn't checked systematically, but donors' levels deeper than 0.1 eV were 0.4 eV from measured ones on average, and anion vacancies' 0.6 eV; formation energies were 0.5 eV off for Schottky and Frenkel pairs, nearly all in halides, and a like calculation of neutral oxygen vacancies was 0.8 eV off."}}, "run_times": {"this_property": ["Our DFT code, r²SCAN single point, 2 runs (7 atoms): 8 s (48 k-points) and 14 s (200 k-points) on 4 vCPUs.", "Our DFT code, r²SCAN single point with band energies, 3 runs (7 atoms, 135 k-points): from 15 s (bands at 205 k-points) to 39 s (bands at 52 k-points) on 4 vCPUs, summing to 74 s.", "Our DFT code, HSE06 single point with band energies (7 atoms, 80 k-points, bands at 5 k-points): 1.9 min on 16 vCPUs (AMD EPYC).", "Our DFT code, r²SCAN single point with band energies (7 atoms, 108 k-points, bands at 4 k-points): 11 s on 4 vCPUs (AMD EPYC).", "Our DFT code, r²SCAN DFPT Γ-point phonons, permittivity and Born charges with their ground state (7 atoms, 135 k-points, 525-point k-mesh for the density and further k-points of its own for the field's response): 1.7 min on 16 vCPUs (Intel Xeon).", "pydefect, finite-size charge corrections, 14 runs: 2 to 4 s each on 4 vCPUs (AMD EPYC), summing to 33 s.", "Its runs, timed or not, include those on the perfect crystal, and any on an element, but not those behind its hull of competing phases."]}}